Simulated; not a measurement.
{"formula": "ZrNi5B2", "space_group": "Immm", "property": "electric field gradients and quadrupole couplings", "method": {"name": "r²SCAN", "program": "our DFT code", "known_error": "In our tests on 74 crystals, 83 quadrupole couplings of various elements lay typically 10% from the measured ones, and within 25% four times in five, though small ones can be far off."}, "notes": ["The gradients are for atoms at rest. Vzz is the tensor's principal value of largest size. A coupling is the size of eQVzz/h, for the isotope's tabulated quadrupole moment Q (Stone, IAEA, INDC(NDS)-0833, 2021). A site's number counts its element's sites in the structure's order."], "caution": "Some of these results are doubtful; see the notes after them.", "structure": {"cell": {"a": 3.388, "b": 6.099, "c": 8.08}, "sites": [["Zr", "2a", 0, 0, 0], ["Ni", "2d", 0.5, 0, 0.5], ["Ni", "8l", 0, 0.1926, 0.3446], ["B", "4j", 0.5, 0, 0.2514]], "relaxed_in": "r²SCAN", "starting_structure": "a calculated one from the Alexandria database"}, "values": {"sites": {"Zr": {"Vzz_1e21_V_per_m2": -4.23, "asymmetry": 0.65, "isotope": "91Zr", "quadrupole_coupling_size_MHz": 18.0, "highest_NQR_line_MHz": 5.05}, "Ni1": {"Vzz_1e21_V_per_m2": -1.41, "asymmetry": 0.82, "isotope": "61Ni", "quadrupole_coupling_size_MHz": 5.52, "highest_NQR_line_MHz": 3.05}, "Ni2": {"Vzz_1e21_V_per_m2": -1.5, "asymmetry": 0.61, "isotope": "61Ni", "quadrupole_coupling_size_MHz": 5.87, "highest_NQR_line_MHz": 3.11}, "B": {"Vzz_1e21_V_per_m2": 0.52, "asymmetry": 0.23, "Vzz_axis": "along a", "isotope": "11B", "quadrupole_coupling_size_MHz": 0.515, "highest_NQR_line_MHz": 0.26}}}, "ground_state": {"method": "r²SCAN", "program": "our DFT code", "energy_above_hull_meV_per_atom": 24, "magnetic_order": "none"}, "notes_on_the_results": {"notes": ["By Löwdin's projections, B's p orbital along the axis of Vzz holds 0.92 electrons, and the two across it 0.99 each on average. These counts move charge from anions to cations, so they compare only between sites with like neighbours, and to about 0.03 electron. In our tests an imbalance of under 0.2 electron followed the gradient poorly.", "The gradient at Ni1 and Ni2 is less sure than the known error says. In our repeats of gradients over 0.3 × 10²¹ V/m² that passed our other checks, our DFT code's and VASP's sizes differed by over a quarter at 17 of 48 sites of Ni and 12 of 44 of Ir, against 4% of all others.", "At Zr, Ni1 and Ni2, a coarser mesh of k-points may change the gradient by up to a quarter, or by 0.04 × 10²¹ V/m² where it is small.", "Where the asymmetry is near 1, Vzz's sign and axis say little."]}, "run_times": {"this_property": ["Our DFT code, r²SCAN single point with electric field gradients, 2 runs (8 atoms): 13 s (2,304 k-points) and 23 s (5,120 k-points) on 16 vCPUs (AMD EPYC).", "Our DFT code, r²SCAN single point (8 atoms, 1,152 k-points): 33 s on 4 vCPUs (AMD EPYC).", "Together these used 12 vCPU-minutes."]}}